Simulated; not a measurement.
{"formula": "KZnMnBr5", "space_group": "C2/c", "property": "orbital make-up of the electronic states", "method": {"name": "r²SCAN+U+rVV10 (U = 1.7 eV on Mn), with Löwdin's projections of the states", "program": "our DFT code", "known_error": "In our tests on eleven compounds of Cr to Ni, VASP's U, which acts on other orbitals than our DFT code's, gave the d states 1 to 9 points more of the valence edge, in one made the lowest empty state another band's, and moved the d states' centre up by up to 0.4 eV and the anion's p down by up to 0.6 in the five where those were compared, while another choice of orbitals often changes a share by 10 to 60% of itself."}, "notes": ["Our DFT code projects the states on free atoms' orbitals, made orthogonal by Löwdin's method, and our own script averages over energy, so counts and shares are approximate.", "A shell's centre is the mean energy of the middle 80% of its filled states, over all its element's atoms, and its marks are the means around their 10% and 90% points. Its count includes its share of the bonds, so a formally empty shell has one too.", "In our tests against measurement (in arXiv:1505.05245 and arXiv:2007.11150), r²SCAN put the d states of Zn and Cd 1.6 to 3.2 eV too high.", "Energies are from the valence-band top, and states are counted down to −12 eV, or −17 for K 3p, Zn 3d and Br 4p. A shell may have gaps between its marks, so its centre is a mean and needn't be a level. Weight in a distant band can pull a mark far out, and the centre too.", "The U lowers the filled states of the shell that it acts on and raises the empty ones, so these figures depend on its size.", "The shares of the highest filled and the lowest empty state are means over any states that are degenerate with them. Those within 0.3 eV can differ, since a flatter band nearby can outweigh that state.", "These states are calculated without spin–orbit coupling, which would split Br 4p.", "The remaining notes are on the crystal's structure and ground state.", "In our tests on five chlorides and bromides, the gap in r²SCAN with a U was up to 1.5 eV too narrow.", "r²SCAN+U+rVV10 can choose the wrong magnetic order, or give one to a crystal that really has none."], "caution": "Some of these results are doubtful; see the notes after them.", "values": {"filled_shells": {"K 3p": {"electrons_per_atom": 6.0, "centre_eV": -12.19, "lower_mark_eV": -12.2, "upper_mark_eV": -12.2}, "Zn 3d": {"electrons_per_atom": 10.0, "centre_eV": -5.77, "lower_mark_eV": -5.9, "upper_mark_eV": -5.1}, "Mn 3d": {"electrons_per_atom": 5.2, "centre_eV": -3.08, "lower_mark_eV": -3.9, "upper_mark_eV": -1.0}, "Br 4p": {"electrons_per_atom": 5.6, "centre_eV": -1.72, "lower_mark_eV": -3.8, "upper_mark_eV": -0.6}}, "shares_within_0.3_eV_of_the_valence_band_top_percent": {"Br 4p": 77, "Mn 3d": 21, "Zn 3d": 1, "the rest": 2}, "shares_within_0.3_eV_of_the_conduction_band_bottom_percent": {"Mn 3d": 22, "Br 4p": 11, "the rest": 66}, "shares_of_the_highest_filled_state_percent": {"Br 4p": 77, "Mn 3d": 20, "Zn 3d": 1, "the rest": 2}, "shares_of_the_lowest_empty_state_percent": {"Mn 3d": 12, "Br 4p": 10, "the rest": 78}}, "structure": {"cell": {"a": 9.016, "b": 11.936, "c": 9.579, "beta": 112.19}, "sites": [["K", "4e", 0, 0.3506, 0.25], ["Zn", "4e", 0, 0.6852, 0.25], ["Mn", "4a", 0, 0, 0], ["Br", "4e", 0, 0.0799, 0.25], ["Br", "8f", 0.1225, 0.2047, 0.6134], ["Br", "8f", 0.1874, 0.4294, 0.9473]], "relaxed_in": "r²SCAN+U+rVV10 (U = 1.7 eV on Mn)", "starting_structure": "a calculated one from the Alexandria database"}, "ground_state": {"method": "r²SCAN+U+rVV10", "program": "our DFT code", "energy_above_hull_meV_per_atom": 24, "magnetic_order": "antiferromagnetic"}, "notes_on_the_results": {"notes": ["The highest energy at which K 3p holds most of the states is −12.10 eV, and the next band begins 6.20 eV above that.", "The rest of the states lies in shells that aren't named, such as most elements' outer s, or in no orbital, as between the atoms. At the conduction-band bottom it is so large that the named shells are a poor description. Most metals' empty p shells aren't projected on, so their neighbours' counts and shares take in part of that weight."]}, "run_times": {"this_property": ["Our DFT code, r²SCAN+U+rVV10 single point with density of states (32 atoms, 3×3×3 k-mesh, 245-point k-mesh for the density of states, spin-polarised): 7.2 min on 16 vCPUs (Intel Xeon)."]}}